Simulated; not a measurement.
{"step": "Rh(hfac)(CO)2* + O* → Rh(CO)2* + CF3C(O)2CHC(CF3)O*", "abbreviations": {"hfac": "hexafluoroacetylacetonate, C5HO2F6"}, "face": "Rh(100)", "about": "Part of a network of reactions for the thermal atomic layer deposition of Rh on itself. The slab was cut from the crystal at rev-vdW-DF2's lattice (a = 3.811 Å), and is 7.6 Å thick, with its lowest 60% of atoms held. In rev-vdW-DF2 its surface energy is 14% above that of the lowest face that was tried, (111). In rev-vdW-DF2's tests of this slab with Cl, CO and an adatom, a finer k-mesh than the energies' moved an energy of adsorption by up to 0.01 eV (0.6%), a wider cell (where the site was the same) by 0.007 eV (0.4%), and more held layers by 0.02 eV (1.1%), where the percentages are of those energies' mean size.", "method": "Plane-wave PAW DFT in our DFT code. rev-vdW-DF2 made the structures and vibrations, from starts that learned potentials proposed, and r²SCAN+rVV10, optB88-vdW and RPBE are single points on those structures. optB88-vdW is close kin to rev-vdW-DF2, so their agreement shows little, and RPBE has no dispersion, so it binds large fragments too weakly. A star marks what is adsorbed. Each fragment is alone in its cell on a clean face, where a film that grows is crowded and rough. Energies are electronic, with no zero-point energy unless they say so. The slab is Rh125, with its lowest 75 atoms held, in a cell of 1.82 nm² by 25 Å, with a dipole correction. Its k-mesh is 2×2 shifted for structures and 3×3 shifted for energies, which are extrapolated from a Gaussian smearing of 0.2 eV. Each energy had a search for lower electronic states. rev-vdW-DF2's also tested for a magnet, and the other methods have spin only where it found one. Wavenumbers are with the slab held still, so by the reduced mass the stretch of a bond to one of its atoms is too low, by up to about half where that atom is much the lighter. Reactants and products are each at their lowest found, and apart, from runs that aren't among those timed here. For a metal complex that any cycle doses, a whole silane, H2, O2, O3 and N2O, that is only among the forms in which it lands from the gas. Atoms count as bonded within 1.22 times the sum of their covalent radii plus 0.1 Å, and hollows of different stacking aren't told apart.", "search": "The learned potential PET-MAD began 32 scans, and refined the lowest, which it also tried at 24 other places. Another learned potential climbed from 32 copies of the lowest tops. DFT tried 2 of the lowest paths, and a lower one may exist. Moves between sites and conformers are taken to be faster than the step. One calculator jumped between all these structures, which is the likely cause of any warning on its trajectory's energy.", "known_errors": ["Against 15 barriers of small molecules on Ru, Rh, Ir and NiAl, derived from measurements (three are those of functionals that match molecular beams, one of them RPBE), the mean absolute error was 0.41 eV (46% of the mean size) in rev-vdW-DF2, 0.50 (55%) in r²SCAN+rVV10, 0.35 (39%) in optB88-vdW and 0.16 (18%) in RPBE. On average rev-vdW-DF2 put the 7 from the gas 0.56 eV (77%) too low, the 5 splittings on the surface 0.29 eV (31%) too low and the 3 recombinations 0.28 eV (22%) too high. In rev-vdW-DF2, 29 differences between them of over 0.2 eV (0.87 on average) were 58% off, and 86% had the right sign. So rev-vdW-DF2 missed our pass mark (0.2 eV and 25%, with differences under 50% off and 85% right in sign). RPBE met it. Trends between faces are barely tested. No measured case had a halogen, a precursor or a large ligand, or was on Mo or a silicide.", "In all 26 whole reactions that were checked against tabulated enthalpies (of metal halides, carbonyls and RuO₄), all four methods put the way from the gaseous precursor to the film too far uphill, by a mean 1.6 to 1.9 eV a molecule (47% to 57% of the mean size). Their spread doesn't show this error, and how it's shared among the steps is unknown.", "A random 162 steps were searched again on PET-MAD alone, about three times as hard and from another seed. In rev-vdW-DF2 its top was over 0.1 eV lower (about 14% of a typical barrier) in 24, and that much higher in 11. Only 10 of the lower ones were converged saddles that lead to the products, and those were at most 0.5 eV lower.", "As a test of the program alone, VASP made r²SCAN+rVV10 single points on the same structures for 1099 steps of smaller fragments without spin. Its barriers differed from our DFT code's by a mean 0.004 eV (0.6% of their mean size), and by at most 0.03."], "outcome": "On the lowest proposed path DFT couldn't converge this step's saddle, so the barrier is only an estimate, which may be too high or too low. The top is no stationary point: DFT relaxed it with its reacting coordinates held where PET-MAD's path was highest, and with springs on any other bond within the adsorbate that was about to part. ", "reaction_energy_eV": {"rev-vdW-DF2": 0.77, "r²SCAN+rVV10": 0.89, "optB88-vdW": 0.77, "RPBE": 0.52, "range": "0.37 eV, 50% of their mean size (0.12 eV without RPBE)", "signs": "agree"}, "in_rev-vdW-DF2": {"apart": {"Rh(hfac)(CO)2*": "Rh to 4 Rh; C to 1 Rh (×4); O to 1 Rh (×2); C to 2 Rh", "O*": "O to 4 Rh", "Rh(CO)2*": "Rh to 4 Rh; C to 1 Rh (×2)", "CF3C(O)2CHC(CF3)O*": "O to 2 Rh (×2); C to 1 Rh (×2); O to 1 Rh"}, "at_the_top": {"bonds_to_the_slab_Å": {"Rh1–Rh(s)": [2.57, 2.61, 2.65, 2.65], "C2–Rh(s)": [1.98], "C4–Rh(s)": [1.98], "O6–Rh(s)": [2.17, 2.31], "C7–Rh(s)": [2.25], "C8–Rh(s)": [2.08], "O11–Rh(s)": [2.04], "O20–Rh(s)": [1.97, 1.99]}, "own_bonds_Å": {"Rh1–C2": 2.03, "C2–O3": 1.18, "Rh1–C4": 2.03, "C4–O5": 1.18, "O6–C7": 1.32, "C7–C8": 1.49, "C8–C10": 1.5, "C10–O11": 1.28, "C10–C12": 1.55, "C12–F13": 1.36, "C12–F14": 1.35, "C12–F15": 1.34, "C7–C16": 1.55, "C16–F17": 1.36, "C16–F18": 1.35, "C16–F19": 1.35}, "bader_charge_e": -1.73, "bader_charges_e": {"Rh1": 0.23, "C2": 0.81, "O3": -1.06, "C4": 0.81, "O5": -1.06, "O6": -1.01, "C7": 0.63, "C8": -0.1, "C10": 0.93, "O11": -1.05, "C12": 1.79, "F13": -0.61, "F14": -0.63, "F15": -0.62, "C16": 1.76, "F17": -0.64, "F18": -0.64, "F19": -0.61, "O20": -0.75}, "work_function_eV": {"clean": 5.37, "with_it": 5.83}, "d_band_centre_of_the_bonded_atoms_when_clean_eV": -1.69, "largest_move_of_a_slab_atom_Å": 0.19, "wavenumbers_cm-1": "249i 34 41 44 52 54 59 67 85 93 97 104 136 151 172 197 202 207 216 226 292 293 295 320 349 357 375 377 395 407 420 432 454 469 482 505 516 553 569 588 637 684 712 773 798 933 988 1021 1060 1088 1110 1139 1165 1206 1253 1330 1390 1819 1839 3023"}}, "notes": ["Whatever has over nine atoms other than H is in a wider cell than the rest. Each energy is taken against its own cell's clean slab."], "run_times": ["a search for a fragment's poses with the learned potential PET-MAD (144 atoms): 3,567 s on 16 vCPUs (Intel Xeon).", "a search for a step's saddles with the learned potential PET-MAD (145 atoms): 5,271 s on 16 vCPUs (Intel Xeon).", "rev-vdW-DF2 search for a saddle and its ends in our DFT code, with the learned potential PET-MAD choosing the steps (145 atoms): 17,232 s on 16 vCPUs (Intel Xeon).", "rev-vdW-DF2 relaxation of a slab in our DFT code (125 atoms): 209 s on 16 vCPUs (Intel Xeon).", "a run of our DFT code that needed more memory, 2 runs (125 to 145 atoms): 291 to 912 s each on 16 vCPUs (AMD EPYC, Intel Xeon).", "rev-vdW-DF2 single point on a slab in our DFT code, with a search for lower electronic states, 2 runs (125 to 145 atoms): 419 to 1,073 s each on 32 vCPUs (AMD EPYC, Intel Xeon).", "r²SCAN+rVV10 single point on a slab in our DFT code, with a search for lower electronic states, 2 runs (125 to 145 atoms): 561 to 608 s each on 16 vCPUs (Intel Xeon).", "optB88-vdW single point on a slab in our DFT code, with a search for lower electronic states, 2 runs (125 to 145 atoms): 151 to 182 s each on 16 vCPUs (AMD EPYC).", "RPBE single point on a slab in our DFT code, with a search for lower electronic states, 2 runs (125 to 145 atoms): 285 to 322 s each on 16 vCPUs (Intel Xeon).", "rev-vdW-DF2 single point on a slab in our DFT code, with a search for lower electronic states (125 atoms): 210 s on 16 vCPUs (Intel Xeon).", "searches for saddles and their ends with a learned potential, and not DFT (145 atoms): 17 s on one shared H100.", "rev-vdW-DF2 force constants of an adsorbate by finite differences in our DFT code, 4 runs (145 atoms): 2,145 to 3,626 s each on 16 vCPUs (Intel Xeon)."]}